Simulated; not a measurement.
{"formula": "PbUCl6", "space_group": "P-31c", "property": "magnetic ordering temperature, exchange couplings and magnons", "method": {"name": "r²SCAN+U (U = 1 eV on uranium) fit to collinear orders' energies, with a classical Monte Carlo", "program": "The DFT code and UppASD 6.0.2", "known_error": "Our tests had too few crystals with such spins to give its error."}, "notes": ["These values belong to the calculated collinear order, which may well not be the real one, and another order would have others.", "The couplings are from the energies of collinear orders, with the relaxed crystal held. 9 runs were made, in cells of up to 32 atoms. The k-meshes have 12 to 32 points.", "The Curie–Weiss temperature is much rougher than an ordering temperature, and can have the wrong sign where couplings compete.", "With the same couplings, quantum spins S would have mean-field and Curie–Weiss temperatures (S + 1)/S times as large as these classical ones.", "With a U the couplings and magnons may still be too strong. Classical spins order too low, which can hide that in the temperature.", "The remaining notes are on the crystal's structure and ground state.", "The ground state's moments on uranium are the spins alone, without the orbital moments that spin–orbit coupling brings. The real moments on uranium, and their order, may be quite different, or they may vanish.", "Without spin–orbit coupling, the gap in r²SCAN+U of a compound of Pb, Bi or Po can be far wider than the real one, as it is in PbTe and Bi₂Te₃.", "With spin–orbit coupling a gap in r²SCAN+U is usually too narrow, so it needn't be nearer the real one than the gap without.", "r²SCAN+U can choose the wrong magnetic order, or give one to a crystal that really has none."], "caution": "Some of these results are doubtful; see the notes after them.", "structure": {"cell": {"a": 6.737, "c": 12.867}, "sites": [["Pb", "2b", 0, 0, 0], ["U", "2c", "1/3", "2/3", 0.25], ["Cl", "12i", 0.0089, 0.3554, 0.1301]], "relaxed_in": "r²SCAN+U (U = 1 eV on uranium)", "starting_structure": "a calculated one, made by putting other elements into a structure from the Materials Project or the Crystallography Open Database and relaxing it with the learned potential PET-OMat"}, "values": {"curie_temperature_K": null}, "ground_state": {"method": "r²SCAN+U", "program": "dft", "energy_above_hull_meV_per_atom": 21, "magnetic_order": "ferromagnetic", "kind_of_order_is_decided_in_this_method": false}, "notes_on_the_results": {"notes": ["The fit is too poor for any of the figures below to be given as a value. Such a misfit comes from couplings of more than two spins, from orbitals that are filled differently in different orders, or from longer couplings than could be fitted.", "They are fitted to E = −Σ J e·e over pairs of unit vectors, so a positive J favours parallel spins. There are 2 couplings, out to 7.5 Å, which take in those of longer bonds. Of the couplings, 1 is too small to tell from none, and taken as none. The fit misses the energies by 0.12 meV per spin, where those energies span 0.40 meV per spin. The spins are U 2.0 μB, by the orders' net moments. Spin–orbit coupling is left out, and the functional describes the f moments of U badly, so what follows may be far from the truth.", "The chief couplings in meV, each with the first atom's number of such neighbours: U–U +0.05 (6 at 6.74 Å).", "All of one atom's couplings add up to: U +0.27 meV.", "In the model this order is stable against every small turn, so no spiral, canting or other order lies lower.", "In a classical Monte Carlo (UppASD) it orders at 0.52 K, against 1.1 K in mean field. In one direction its order has next to no stiffness, since its layers or chains are hardly coupled or since couplings cancel, and a lone layer or chain of such spins never quite orders. So the Monte Carlo's figure is only an estimate: the temperature at which the order spreads across the finite sample that was simulated, or across one of its layers. Whether and where the real crystal orders would depend on its anisotropy and on quantum fluctuations, which are left out. The Curie–Weiss temperature is +1.1 K for these classical spins.", "Magnons, by UppASD's linear spin-wave theory without anisotropy: their band is 0.41 meV wide, and some spins twist almost freely, at least in one direction, so no stiffness is given for the long waves.", "The remaining notes are on the crystal's structure and ground state.", "The magnetic order is undecided, since the lowest states are too close to rank with confidence.", "The gap depends on the order: in r²SCAN+U and on the same k-points, another state, with opposed spins and no net moment, has a gap that is 0.10 eV wider."]}, "run_times": {"this_property": ["r²SCAN+U single point, 2 runs (16 atoms, 32 k-points, spin-polarised): 73 s to 1.7 min each on 4 vCPUs (Intel Xeon).", "r²SCAN+U single point, 7 runs (32 atoms, spin-polarised): from 21 s to 52 s (both of those: 12 k-points) on 16 vCPUs, summing to 4.7 min.", "UppASD, classical Heisenberg Monte Carlo temperature scan with the model's ground state and spin waves (2 spins and 6 couplings per cell, supercells of some thousands of spins): 34 s on 16 vCPUs (AMD EPYC).", "Together these used 97 vCPU-minutes."]}}